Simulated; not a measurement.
{"formula": "TmFe2O4", "space_group": "C2/m", "property": "band gap", "method": {"name": "HSE06, without phonons or spin–orbit coupling", "program": "our DFT code", "known_error": "In our tests on 44 magnetic insulators of 3d metals, HSE06 missed the measured gap, mostly an edge of absorption, by 0.7 eV on average, and was usually too wide."}, "notes": ["Whether the gap is direct is judged in the zone of the magnetic cell, which is twice as large as the crystal's primitive cell and folds its bands.", "Real 4f levels can lie within the gap, and absorb light below it.", "HSE06 can hold up moments and open a false gap in a compound that is really a metal, as many with one d electron or a mixed valence are.", "The remaining notes are on the crystal's structure and ground state.", "Tm is calculated as trivalent, with its 4f electrons held in the core, so their moment and levels are left out. Its PAW file is pslibrary's, regenerated with an added f projector that was set by agreement with VASP.", "r²SCAN+U can choose the wrong magnetic order, or give one to a crystal that really has none.", "With a U, an order of the d orbitals can distort a crystal far more than it really does."], "caution": "Some of these results are doubtful; see the notes after them.", "values": {"band_gap_eV": 0.86, "gap_type": "indirect", "least_direct_gap_eV": 0.9, "sizes_of_the_largest_moments_within_atomic_spheres_μB": {"Fe": 3.88, "O": 0.21}}, "structure": {"cell": {"a": 5.997, "b": 3.463, "c": 8.525, "beta": 103.19}, "sites": [["Tm", "2a", 0, 0, 0], ["Fe", "4i", 0.2152, 0, 0.6416], ["O", "4i", 0.129, 0, 0.3843], ["O", "4i", 0.2938, 0, 0.8776]], "relaxed_in": "r²SCAN+U (U = 2.5 eV on Fe)", "starting_structure": "a calculated one from the Materials Project"}, "ground_state": {"method": "r²SCAN+U", "program": "our DFT code", "energy_above_hull_meV_per_atom": 56, "band_gap_eV": 0.0, "magnetic_order_without_4f_moments": "antiferromagnetic"}, "notes_on_the_results": {"notes": ["HSE06's state is the lower of two that were found with the d or f orbitals filled differently, by 8 meV per atom.", "The structure was relaxed as a metal's, since r²SCAN+U leaves it no gap.", "The remaining notes are on the crystal's structure and ground state.", "The crystal's structure is within 0.1 Å of space group R-3m.", "The crystal's relaxation began in space group R-3m with 7 atoms in the primitive cell, and didn't keep that symmetry.", "Another structure of this formula, one built by analogy with a form of YFe₂O₄, in space group C2/m, lies 30 meV per atom below the crystal.", "The lowest calculated mixture of competing phases rests on the fitted energy of Fe, with which that metal's compounds are usually off by 0.1 eV for each of its atoms, and seldom by over 0.3. Alloys and other metal-rich compounds of Fe are left out in r²SCAN+U, and one of them might lower the mixture.", "The crystal comes out as a metal with its U, which suits insulators: a U favours moments, and an order of charges or orbitals that would open a gap can be missed."]}, "run_times": {"this_property": ["Our DFT code, HSE06 single point with band energies, 3 runs (14 atoms, 135 k-points, spin-polarised): from 8.9 min (bands at 6 k-points) to 15 min (bands at 7 k-points) on 16 vCPUs (AMD EPYC), summing to 37 min.", "Our DFT code, PBEsol+U single point, 2 runs (14 atoms, 25 k-points, spin-polarised): 6 to 16 s each on 4 vCPUs (AMD EPYC).", "Our DFT code, PBEsol+U search for the lowest filling of the orbitals (14 atoms, 25 k-points, spin-polarised, light settings): 45 s on 4 vCPUs (AMD EPYC).", "Together these used 9.9 vCPU-hours."]}}